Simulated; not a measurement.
{"formula": "Gd2S3", "space_group": "Pnma", "property": "electric field gradients and quadrupole couplings", "method": {"name": "r²SCAN", "program": "dft", "known_error": "In our tests on 74 crystals, none a known magnet or with a U, 83 quadrupole couplings lay typically 10% from the measured ones, but small ones can be far off, and in four salts with nearly degenerate d orbitals Fe's Mössbauer splittings were mostly 1.6 to 3 times too large."}, "notes": ["The gradients are for atoms at rest. Vzz is the tensor's principal value of largest size. A coupling is the size of eQVzz/h, for the isotope's tabulated quadrupole moment Q (Stone, IAEA, INDC(NDS)-0833, 2021). A site's number counts its element's sites in the structure's order.", "Spin–orbit coupling is left out, which can move the gradients at and beside Gd. In our tests it moved some heavy elements' by next to nothing, and Bi's in Bi₂Se₃ by over half.", "The gradient at Gd1 and Gd2 is less sure than the known error says: in our tests on three metals, Gd's was 0.4 to 1.6 times the measured one.", "The gradients are those of the magnetic state, whose order, uneven filling of the orbitals or slight distortion can give a site a gradient or an asymmetry that the structure's symmetry forbids. Where it makes a site's atoms differ, the largest is given. An NQR line leaves out the hyperfine field of that order, which would split it.", "The remaining notes are on the crystal's structure and ground state.", "r²SCAN can choose the wrong magnetic order, or give one to a crystal that really has none."], "caution": "Some of these results are doubtful; see the notes after them.", "structure": {"cell": {"a": 7.373, "b": 3.939, "c": 15.319}, "sites": [["Gd", "4c", 0.1412, 0.25, 0.2048], ["Gd", "4c", 0.2657, 0.25, 0.9572], ["S", "4c", 0.0107, 0.25, 0.3922], ["S", "4c", 0.1504, 0.25, 0.7813], ["S", "4c", 0.3754, 0.25, 0.5677]], "relaxed_in": "r²SCAN", "starting_structure": "a measured one from the Crystallography Open Database"}, "values": {"sites": {"Gd1": {"Vzz_1e21_V_per_m2": -9.35, "asymmetry": 0.3, "isotope": "155Gd", "quadrupole_coupling_size_MHz": 287, "highest_NQR_line_MHz": 146}, "Gd2": {"Vzz_1e21_V_per_m2": -7.42, "asymmetry": 0.37, "isotope": "155Gd", "quadrupole_coupling_size_MHz": 228, "highest_NQR_line_MHz": 117}, "S1": {"Vzz_1e21_V_per_m2": -3.89, "asymmetry": 0.27, "Vzz_axis": "along b", "isotope": "33S", "quadrupole_coupling_size_MHz": 6.53, "highest_NQR_line_MHz": 3.31}, "S2": {"Vzz_1e21_V_per_m2": 3.43, "asymmetry": 0.96, "Vzz_axis": "along b", "isotope": "33S", "quadrupole_coupling_size_MHz": 5.75, "highest_NQR_line_MHz": 3.29}, "S3": {"Vzz_1e21_V_per_m2": -2.82, "asymmetry": 0.71, "Vzz_axis": "towards a neighbouring Gd", "isotope": "33S", "quadrupole_coupling_size_MHz": 4.73, "highest_NQR_line_MHz": 2.56}}}, "ground_state": {"method": "r²SCAN", "program": "dft", "energy_above_hull_meV_per_atom": 0, "magnetic_order": "antiferromagnetic"}, "notes_on_the_results": {"notes": ["By Löwdin's projections, S1's p orbital along the axis of Vzz holds 1.63 electrons, and the two across it 1.57 each on average; S2's p orbital along the axis of Vzz holds 1.55 electrons, and the two across it 1.60 each on average; S3's p orbital along the axis of Vzz holds 1.62 electrons, and the two across it 1.57 each on average. These counts move charge from anions to cations, so they compare only between sites with like neighbours, and to about 0.03 electron. In our tests an imbalance of under 0.2 electron followed the gradient poorly.", "Where the asymmetry is near 1, Vzz's sign and axis say little.", "The remaining notes are on the crystal's structure and ground state.", "At its size, the gap in r²SCAN is typically 20 to 40% too narrow, by our tests, and can be under half the real one."]}, "run_times": {"this_property": ["r²SCAN single point with electric field gradients (20 atoms, 100 k-points, spin-polarised): 62 s on 16 vCPUs (AMD EPYC).", "r²SCAN single point (20 atoms, 100 k-points, spin-polarised): 89 s on 16 vCPUs (AMD EPYC).", "Together these used 40 vCPU-minutes."]}}